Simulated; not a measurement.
{"formula": "VFe6Al", "space_group": "P4/mmm", "property": "optical response and colour of a metal", "method": {"name": "r²SCAN", "program": "dft", "known_error": "In our tests on 21 metals, its reflectance near 633 nm missed the measured one by 4 percentage points in the median, but by 19 to 28 in copper, TiN and AuAl₂, and in an earlier test by 38 in VN."}, "notes": ["The spectrum is that of independent particles, without local fields or spin–orbit coupling. The free electrons' damping isn't calculated, but taken as 0.1 eV. The transitions between bands are smeared by 0.1 eV, and their lifetimes, which would smooth peaks and dips, are left out.", "A reflectance is a flat surface's at normal incidence, and the colour is that of its mirror reflection in daylight. They and ε are means over polarisations. The film is free-standing and has that mean ε, and the sunlight is AM1.5G. The sphere is far smaller than the wavelength, and a value for a range is a mean over photon energy. The dip is the lowest clear local minimum from 390 to 750 nm, and its place is only rough.", "These are the figures of the magnetic order that is given, and can change much with that order. The plasma energy and colour can be far off if the moments are false.", "The lowest plasmon is taken as the first energy at which ε₁ rises through zero with an ε₂ under 2, or under 5 if that zero is sharp. The strongest peak of energy loss can lie far higher. Over 8 eV ε₁ often grazes zero, so the plasmon can be many eV wide, and another zero could have counted. Its energy hasn't been tested against measurement.", "The remaining notes are on the crystal's structure and ground state.", "r²SCAN puts the magnetic metals Cr, Fe and Co too low in energy beside many of their compounds, so one that has been made can seem unstable, most of all where that element is among its competing phases.", "r²SCAN can give a metal moments that are too large, or that the real one lacks, and can choose the wrong order."], "values": {"unscreened_plasma_energy_of_free_electrons_eV": 4.37, "least_unscreened_plasma_energy_over_polarisations_eV": 3.49, "polarisation_of_plasmon_and_onset": "across c", "lowest_plasmon_eV": 16.51, "interband_onset_eV": null, "reflectance_percent": {"450 nm": 60, "550 nm": 55, "633 nm": 53, "650 nm": 53}, "permittivity_at_633_nm": {"ε1": 2.8, "ε2": 22}, "dip_in_reflectance": {"wavelength_nm": 620, "reflectance_percent": 53}, "interband_ε2": {"0.5 eV": 46, "0.75 eV": 52, "1 eV": 53, "1.25 eV": 36, "1.5 eV": 26, "2 eV": 21, "3 eV": 18, "5 eV": 6.7}, "colour_CIELAB": {"L*": 79, "a*": 0, "b*": -4, "C*": 4}, "sunlight_absorbed_by_an_opaque_piece_percent": 39, "daylight_through_a_10_nm_film_percent": 19, "width_of_hyperbolic_range_eV": 0.0, "absorption_of_a_small_sphere_in_water_um2_per_um3": {"400 to 700 nm": 11, "700 to 1350 nm": 4.8}, "mean_interband_ε2_from_800_to_2500_nm": 43}, "structure": {"cell": {"a": 4.115, "c": 5.728}, "sites": [["V", "1a", 0, 0, 0], ["Fe", "1b", 0, 0, 0.5], ["Fe", "1c", 0.5, 0.5, 0], ["Fe", "4i", 0, 0.5, 0.245], ["Al", "1d", 0.5, 0.5, 0.5]], "relaxed_in": "r²SCAN", "starting_structure": "a calculated one from the Open Quantum Materials Database"}, "ground_state": {"method": "r²SCAN", "program": "dft", "energy_above_hull_meV_per_atom": 16, "magnetic_order": "ferrimagnetic"}, "notes_on_the_results": {"notes": ["The free electrons' plasma energy is 4.37 eV (4.7 across c and 3.5 along c). The plasmon is given for light polarised across c, where the crystal conducts best. That polarisation's ε₁ first rises through zero at 1.79 eV, but with an ε₂ of 18 that is too damped to count as a plasmon. The lowest zero that is sharp, or has little loss, is the plasmon at 16.51 eV.", "Up to 8 eV, the mean ε₂ of the transitions between bands has local peaks of 57 at 0.9 eV and 6.2 at 7.2 eV. For light polarised across c, the ε₂ of the transitions between bands is already over 1 at 0.3 eV, the lowest energy that is looked at, so no onset is given. A clear window, in which it stays under 1 just above the plasmon, is looked for only where the plasmon lies under 5 eV.", "At 633 nm, depending on the polarisation, it reflects 51% across c and 57% along c, a contrast of 6 points.", "The absorption of a small sphere of it in water has no strong, clear peak between 0.5 and 5 eV, but rises to 79 μm² per μm³ by 5 eV. The sphere's plasmon needs ε₁ near −3.5 and a small ε₂.", "From 0.44 eV to 0.95 eV, ε₁ is negative for one polarisation and positive for another, and that is the widest of several such stretches. But to count as hyperbolic it has to be larger in size than ε₂ in both, and no such range is 0.05 eV wide. Within that stretch it comes nearest at 0.63 eV, where ε is −27 + 49i across c and 33 + 62i along c."]}, "run_times": {"this_property": ["r²SCAN single point with independent-particle optics (8 atoms, 864 k-points, 133 bands, k·p interpolation between the k-points, spin-polarised): 2.8 min on 4 vCPUs (AMD EPYC)."]}}